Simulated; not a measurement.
{"formula": "Au4SnGe2", "space_group": "C2/m", "property": "orbital make-up of the electronic states", "method": {"name": "r²SCAN, with Löwdin's projections of the states", "program": "our DFT code", "known_error": "In our tests on 61 crystals, our DFT code and VASP agreed within 0.05 eV on a centre and 1 point on a share nine times in ten, but another choice of orbitals often changes a share by 10 to 60% of itself, and typically moves a centre by 0.1 eV, or by 0.3 for an early metal's d and 0.7 for a metal's p."}, "notes": ["Our DFT code projects the states on free atoms' orbitals, made orthogonal by Löwdin's method, and our own script averages over energy, so counts and shares are approximate.", "A shell's centre is the mean energy of the middle 80% of its filled states, over all its element's atoms, and its marks are the means around their 10% and 90% points. Its count includes its share of the bonds, so a formally empty shell has one too.", "Energies are from the Fermi level, and states are counted down to −12 eV, or −17 for Sn 5s, Sn 5p, Ge 4s and Ge 4p. A shell may have gaps between its marks, so its centre is a mean and needn't be a level. Weight in a distant band can pull a mark far out, and the centre too.", "Densities of states are of both spins, and are converged to about 5%, except beside narrow peaks and in dips. Those at the Fermi level are averaged over about 0.1 eV, so beside a steep edge they take in its tail.", "The rest of the states lies in shells that aren't named, such as most elements' outer s, or in no orbital, as between the atoms. Most metals' empty p shells aren't projected on, so their neighbours' counts and shares take in part of that weight.", "These states are calculated without spin–orbit coupling, which would split Au 5d and Sn 5p."], "values": {"filled_shells": {"Au 5d": {"electrons_per_atom": 9.6, "centre_eV": -4.83, "lower_mark_eV": -6.4, "upper_mark_eV": -3.1}, "Sn 5s": {"electrons_per_atom": 1.7, "centre_eV": -6.97, "lower_mark_eV": -9.3, "upper_mark_eV": -1.6}, "Sn 5p": {"electrons_per_atom": 2.5, "centre_eV": -3.41, "lower_mark_eV": -7.1, "upper_mark_eV": -0.5}, "Ge 4s": {"electrons_per_atom": 1.7, "centre_eV": -8.29, "lower_mark_eV": -10.7, "upper_mark_eV": -1.9}, "Ge 4p": {"electrons_per_atom": 2.7, "centre_eV": -3.64, "lower_mark_eV": -7.1, "upper_mark_eV": -0.5}}, "states_at_the_fermi_level_per_eV_per_atom": 0.34, "mean_states_per_eV_per_atom_in_ranges_from_the_fermi_level": {"−1.5 to 0 eV": 0.41, "−0.3 to 0 eV": 0.4, "0 to 0.3 eV": 0.3, "0 to 1.5 eV": 0.35}, "shares_at_the_fermi_level_percent": {"Ge 4p": 42, "Sn 5p": 17, "Au 5d": 16, "Ge 4s": 5, "Sn 5s": 4, "the rest": 16}, "states_at_the_fermi_level_per_eV_per_atom_of_its_element": {"Au 5d": 0.096, "Sn 5s": 0.095, "Sn 5p": 0.41, "Ge 4s": 0.064, "Ge 4p": 0.5}}, "structure": {"cell": {"a": 13.527, "b": 3.968, "c": 11.153, "beta": 104.08}, "sites": [["Au", "2a", 0, 0, 0], ["Au", "2d", 0, 0.5, 0.5], ["Au", "4i", 0.1238, 0, 0.8177], ["Au", "4i", 0.2238, 0, 0.0776], ["Au", "4i", 0.3398, 0, 0.6357], ["Sn", "4i", 0.3003, 0, 0.3408], ["Ge", "4i", 0.0285, 0, 0.355], ["Ge", "4i", 0.3885, 0, 0.8759]], "relaxed_in": "r²SCAN", "starting_structure": "a calculated one from the Alexandria database"}, "ground_state": {"method": "r²SCAN", "program": "our DFT code", "energy_above_hull_meV_per_atom": 93, "magnetic_order": "none"}, "notes_on_the_results": {"notes": ["Within 1.5 eV of the Fermi level the density of states, per eV and atom and averaged over about 0.1 eV, is highest (0.44) at −0.90 eV. Within 1.5 eV of the Fermi level it is lowest (0.29) at +0.15 eV.", "The remaining notes are on the crystal's structure and ground state.", "The crystal's relaxation began in space group P-1 with 14 atoms in the primitive cell, and ended within 0.03 Å of the higher symmetry of space group C2/m."]}, "run_times": {"this_property": ["Our DFT code, r²SCAN single point with density of states (14 atoms, 216 k-points, 1,020-point k-mesh for the density of states): 2.4 min on 16 vCPUs (Intel Xeon)."]}}